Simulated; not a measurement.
{"formula": "BiCr(SeO3)3", "space_group": "P2_12_12_1", "property": "electric field gradients and quadrupole couplings", "method": {"name": "r²SCAN+U (U = 1 eV on Cr)", "program": "dft", "known_error": "In our tests on 74 crystals, none a known magnet or with a U, 83 quadrupole couplings lay typically 10% from the measured ones, but small ones can be far off, and in four salts with nearly degenerate d orbitals Fe's Mössbauer splittings were mostly 1.6 to 3 times too large."}, "notes": ["The gradients are for atoms at rest. Vzz is the tensor's principal value of largest size. A coupling is the size of eQVzz/h, for the isotope's tabulated quadrupole moment Q (Stone, IAEA, INDC(NDS)-0833, 2021, and for Bi arXiv:2503.19488). A site's number counts its element's sites in the structure's order. The gradients are calculated with harder PAW data than usual, which can change the gradients at elements other than Bi by about a tenth.", "Spin–orbit coupling is left out, which can move the gradients at and beside Bi. In our tests it moved some heavy elements' by next to nothing, and Bi's in Bi₂Se₃ by over half.", "The gradients are those of the magnetic state, whose order, uneven filling of the orbitals or slight distortion can give a site a gradient or an asymmetry that the structure's symmetry forbids. Where it makes a site's atoms differ, the largest is given. An NQR line leaves out the hyperfine field of that order, which would split it.", "The remaining notes are on the crystal's structure and ground state.", "In our tests on oxides, the gap in r²SCAN with a U missed measured ones by 0.5 eV on average, and was about as often too wide as too narrow.", "With spin–orbit coupling a gap in r²SCAN+U is usually too narrow, so it needn't be nearer the real one than the gap without.", "r²SCAN+U can choose the wrong magnetic order, or give one to a crystal that really has none."], "caution": "The crystal's structure or ground state is in some doubt; see the notes after the results.", "structure": {"cell": {"a": 7.537, "b": 8.677, "c": 12.748}, "sites": [["Bi", "4a", 0.2163, 0.2074, 0.4701], ["Cr", "4a", 0.2477, 0.775, 0.6719], ["Se", "4a", 0.0671, 0.4482, 0.6785], ["Se", "4a", 0.0741, 0.9019, 0.2238], ["Se", "4a", 0.0906, 0.4033, 0.956], ["O", "4a", 0.0373, 0.6407, 0.6724], ["O", "4a", 0.0428, 0.396, 0.5477], ["O", "4a", 0.0521, 0.0776, 0.1672], ["O", "4a", 0.0845, 0.6028, 0.9538], ["O", "4a", 0.1219, 0.3769, 0.0858], ["O", "4a", 0.1349, 0.8857, 0.5525], ["O", "4a", 0.1418, 0.3392, 0.2936], ["O", "4a", 0.1455, 0.9019, 0.7858], ["O", "4a", 0.171, 0.7903, 0.1292]], "relaxed_in": "r²SCAN+U (U = 1 eV on Cr)", "starting_structure": "a guess, made by putting other elements into another crystal's structure, and relaxing or resizing it with learned potentials"}, "values": {"sites": {"Bi": {"Vzz_1e21_V_per_m2": -28.4, "asymmetry": 0.41, "Vzz_axis": "at 38° to its shortest bond (to O)", "isotope": "209Bi", "quadrupole_coupling_size_MHz": 290, "highest_NQR_line_MHz": 47.7}, "Cr": {"Vzz_1e21_V_per_m2": -2.06, "asymmetry": 0.39, "isotope": "53Cr", "quadrupole_coupling_size_MHz": 7.46, "highest_NQR_line_MHz": 3.83}, "Se1": {"Vzz_1e21_V_per_m2": -34.5, "asymmetry": 0.16}, "Se2": {"Vzz_1e21_V_per_m2": -35.4, "asymmetry": 0.17}, "Se3": {"Vzz_1e21_V_per_m2": -34.0, "asymmetry": 0.19}, "O1": {"Vzz_1e21_V_per_m2": 13.6, "asymmetry": 0.31, "isotope": "17O", "quadrupole_coupling_size_MHz": 8.42, "highest_NQR_line_MHz": 2.48}, "O2": {"Vzz_1e21_V_per_m2": 13.4, "asymmetry": 0.42, "isotope": "17O", "quadrupole_coupling_size_MHz": 8.27, "highest_NQR_line_MHz": 2.4}, "O3": {"Vzz_1e21_V_per_m2": 13.8, "asymmetry": 0.3, "isotope": "17O", "quadrupole_coupling_size_MHz": 8.54, "highest_NQR_line_MHz": 2.52}, "O4": {"Vzz_1e21_V_per_m2": 13.8, "asymmetry": 0.43, "isotope": "17O", "quadrupole_coupling_size_MHz": 8.53, "highest_NQR_line_MHz": 2.47}, "O5": {"Vzz_1e21_V_per_m2": 14.0, "asymmetry": 0.22, "isotope": "17O", "quadrupole_coupling_size_MHz": 8.64, "highest_NQR_line_MHz": 2.57}, "O6": {"Vzz_1e21_V_per_m2": 13.7, "asymmetry": 0.36, "isotope": "17O", "quadrupole_coupling_size_MHz": 8.51, "highest_NQR_line_MHz": 2.49}, "O7": {"Vzz_1e21_V_per_m2": 12.6, "asymmetry": 0.49, "isotope": "17O", "quadrupole_coupling_size_MHz": 7.82, "highest_NQR_line_MHz": 2.25}, "O8": {"Vzz_1e21_V_per_m2": 13.6, "asymmetry": 0.32, "isotope": "17O", "quadrupole_coupling_size_MHz": 8.41, "highest_NQR_line_MHz": 2.48}, "O9": {"Vzz_1e21_V_per_m2": 14.6, "asymmetry": 0.19, "isotope": "17O", "quadrupole_coupling_size_MHz": 9.03, "highest_NQR_line_MHz": 2.69}}}, "ground_state": {"method": "r²SCAN+U", "program": "dft", "energy_above_hull_meV_per_atom": 0, "magnetic_order": "antiferromagnetic", "kind_of_order_is_decided_in_this_method": false}, "notes_on_the_results": {"notes": ["By Löwdin's projections, Bi's p orbital along the axis of Vzz holds 0.55 electrons, and the two across it 0.49 each on average. These counts move charge from anions to cations, so they compare only between sites with like neighbours, and to about 0.03 electron. In our tests an imbalance of under 0.2 electron followed the gradient poorly.", "The remaining notes are on the crystal's structure and ground state.", "The magnetic order is undecided, since the lowest states are too close to rank with confidence.", "The gap depends on the order: in r²SCAN+U and on the same k-points, another state, with a net moment of 3.0 μB per formula unit, has a gap that is 0.23 eV narrower.", "The ground state's band edges weren't searched for again with spin–orbit coupling, so its gap with that may be too wide."]}, "run_times": {"this_property": ["r²SCAN+U single point with electric field gradients (56 atoms, 48 k-points, spin-polarised, 800 eV cutoff): 25 min on 16 vCPUs (Intel Xeon).", "r²SCAN+U single point (56 atoms, 48 k-points, spin-polarised): 5.2 min on 16 vCPUs (Intel Xeon).", "Together these used 7.9 vCPU-hours."]}}